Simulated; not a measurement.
{"formula": "K5I4Cl", "space_group": "Immm", "property": "band gap", "method": {"name": "HSE06, without phonons or spin–orbit coupling, but for the values that name the coupling", "program": "dft"}, "notes": ["The change that spin–orbit coupling makes to the gap is from HSE06 made self-consistent with it."], "structure": {"cell": {"a": 4.819, "b": 6.893, "c": 24.328}, "sites": [["K", "2a", 0, 0, 0], ["K", "4i", 0, 0, 0.2035], ["K", "4i", 0, 0, 0.4132], ["I", "4j", 0.5, 0, 0.0999], ["I", "4j", 0.5, 0, 0.3068], ["Cl", "2d", 0.5, 0, 0.5]], "relaxed_in": "r²SCAN+rVV10", "starting_structure": "a calculated one from the Alexandria database"}, "values": {"band_gap_eV": 4.98, "gap_type": "direct", "valence_top_at": "Γ", "conduction_bottom_at": "Γ", "least_direct_gap_eV": 4.98, "band_gap_with_spin_orbit_eV": 4.68, "least_direct_gap_with_spin_orbit_eV": 4.68}, "ground_state": {"method": "r²SCAN+rVV10", "program": "dft", "energy_above_hull_meV_per_atom": 17, "band_gap_eV": 4.5, "band_gap_with_spin_orbit_eV": 4.22, "magnetic_order": "none"}, "notes_on_the_results": {"on_the_method": {"known_error": "In our tests on ten ionic halides to which it gave 4 to 6 eV, HSE06 was 1.1 to 2.6 eV narrower than the measured band gap."}}, "run_times": {"this_property": ["HSE06 single point with band energies (10 atoms, 15 k-points, bands at 5 k-points): 15 s on 16 vCPUs (Intel Xeon).", "HSE06 single point (10 atoms, 15 k-points): 13 s on 16 vCPUs (Intel Xeon).", "HSE06+SOC single point (10 atoms, 15 k-points): 44 s on 16 vCPUs (Intel Xeon).", "Together these used 19 vCPU-minutes."]}}